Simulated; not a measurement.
{"property": "formation energy and charge levels of a defect in a 2D semiconductor or insulator", "host": "monolayer GeSe (puckered)", "formula": "GeSe", "defect": "Ag on a site of Ge", "symbol": "Ag_Ge", "series": ["Atoms on a site of Ge, in monolayer GeSe, with what is put in changing", "Monolayers with Ag on the site of a cation, with the host changing"], "method": "Plane-wave PAW DFT in our DFT code, on a free-standing monolayer that repeats only in its plane, with no symmetry and no vibrations. r²SCAN+rVV10 made 73 rough relaxations in a cell of 48 sites at one k-point, from different sites, remade bonds, random moves and net spins, and from the lowest neutral shapes among 120 relaxations in a learned potential. The search had no starts from the learned potential PET-MAD. In 3,051 other cases its starts gave a neutral form over 0.1 eV (4% of a typical gap) below the other first starts' in 1.0%, and such a form of another defect in 2.4%. That test covered only neutral states. r²SCAN+rVV10 relaxed the lowest few at each charge in the main cell of 100 sites at Γ, and HSE06, which has no dispersion here, relaxed the lowest few of those, and each charge's shape at the next. r²SCAN+rVV10 also tried HSE06's lowest. rev-vdW-DF2 relaxed only r²SCAN+rVV10's lowest, or failing that HSE06's. Each of these three functionals has its own lattice, which is held. Forces were brought under 0.025 eV/Å. The charges from −2 to +2 were tried. The screened hybrid is a single point on HSE06's structure. It is r²SCAN with a share of exact exchange that follows the sheet's calculated screening, from 8% at short range to 100% at long range. Spin–orbit coupling is only in the values that name it, which are single points with any moment along the normal. Each listed charge's lowest state in the main cell was tested by our DFT code's search for lower electronic states. A charged cell is corrected to a lone defect by our own form of the dielectric-slab correction (after Komsa and others, Phys. Rev. X 4, 031044), with r²SCAN+rVV10's static polarisabilities and the far atoms' potentials.", "lab_check_and_known_error": "This kind missed its lab check for levels, sites and ionisation energies, and passed it for the type of doping. The levels were measured by tunnelling in Mo and W dichalcogenides on substrates, while these sheets are free, and are themselves uncertain by 0.1 to 0.35 eV. With spin–orbit shifts added, HSE06's one-electron levels missed 21 measured depths by 0.30 eV on average (14% of the gap, against a mark of 10%), mostly by being shallower, and ordered 87% of clearly different pairs rightly. Its charge transition levels missed 12 by 0.29 eV (15%), the screened hybrid's by 0.27 (14%), and both ordered only 55% rightly. HSE06 had the measured type of doping in 24 of 26 cases, and the site, shape or spin in 10 of 14, some of them measured on thicker crystals, and two hosts' ionisation energies missed by 3% on average. Before doubtful measurements were set aside those were 25 of 29, 10 of 15 and, for three hosts, 6%. No formation energy was checked against a measurement. In r²SCAN+rVV10, and mostly in Mo and W dichalcogenides, a cell about twice as large moved formation energies and levels by 0.02 eV on average (under 1% of the mean energy or gap), though a shallow carrier's can move by 0.2. In that functional VASP repeated 49 formation energies to 0.02 eV on average (0.7% of their mean size), and 99 levels to under 0.01 eV (0.3% of the gap). In 59 cases from across this kind, a search with three times the starts found an HSE06 state that was over 0.1 eV lower (4% of a typical gap) at 10 of 195 charges, by up to 0.85 eV, though at none in a Mo or W dichalcogenide.", "definitions": "A defect counts as named while its guests stay near their sites and no other atom leaves its own by most of a bond. Other defects of the same atoms, such as swaps, weren't searched in full. Charge transition levels are thermodynamic, between the lowest shapes and spins found at each charge, and include the weakly screened energy of charging a sheet in vacuum. Of the band gaps, only the screened hybrid's and G₀W₀'s have that energy too, so a level just beyond another method's edge (a negative depth) can be inside a free sheet's gap. The screened hybrid's depths can be a few tenths of an eV too large, as its gap is mostly wider than G₀W₀'s and lacks spin–orbit coupling. A substrate or a dielectric would narrow the gap, and make donors and acceptors shallower. A carrier spreads over the cell if its mean weight on the outer half of the atoms is over 60% of that on all. A charge that is only such a carrier isn't counted, and a method that doesn't hold a charge has no value for its levels. A defect that is positive at mid-gap acts as a donor, and one that is negative as an acceptor, while a neutral one may still be a deep trap. There two charges are given where a level lies within 0.1 eV, and a neutral defect's spread carrier counts as given up. The screening length is 2π times the in-plane polarisability. One-electron levels are Kohn–Sham eigenvalues above that method's valence band, aligned by the far atoms with no charge correction. They're among the ten bands on either side of the last filled one, less those that spread over the cell. Without spin or spin–orbit coupling each holds two electrons. HSE06's solid reservoirs have r²SCAN+rVV10's cells, which are scaled to its own minimum unless they hold layers, chains or molecules. In a limit that is rich in one of the host's elements, the monolayer sets the other's, and no further compound is considered. A method in which the monolayer is unstable against its elements has no such limits. Heights count from the bent sheet, and nearest atoms are in Å from the defect's middle, with z along the normal. Moments are Hirshfeld's. A small v is a vacancy.", "notes": ["Ag_Ge(+1) ended with another shape in rev-vdW-DF2 than it started with.", "At the charge +2, r²SCAN+rVV10 didn't hold a further hole at the defect.", "At the charge -2, r²SCAN+rVV10 didn't hold a further electron at the defect."], "host_values": {"lattice_constants_Å": {"HSE06": [3.798, 4.605], "r²SCAN+rVV10": [3.765, 4.633], "rev-vdW-DF2": [3.96, 4.285]}, "bonds_in_HSE06_Å": {"Ge–Se": [2.52, 2.57]}, "band_gap_eV": {"HSE06": 1.91, "screened hybrid": 2.65, "r²SCAN+rVV10": 1.61, "rev-vdW-DF2": 1.19, "r²SCAN+rVV10 with spin–orbit coupling": 1.57, "G₀W₀ from r²SCAN, on HSE06's structure": 2.65}, "valence_band_from_the_vacuum_eV": {"HSE06": -5.12, "screened hybrid": -5.51, "r²SCAN+rVV10": -4.99, "rev-vdW-DF2": -4.71, "r²SCAN+rVV10 with spin–orbit coupling": -4.97}, "static_screening_length_in_r²SCAN+rVV10_Å": 46.0, "carriers_trapped_by_the_perfect_sheet": {"about": "In the same cells and methods, the sheet with no defect was searched for a pair of holes or of electrons that traps itself, from joined atoms and broken bonds, and in HSE06 for a single carrier, from a few distortions. A positive depth means that they are lower trapped than in the band, and a negative one that the state is metastable. No barrier to trapping was calculated, and none of this was checked against a measurement.", "states": [{"carriers": "an electron", "structure_in_HSE06": "No bond is made or broken. The largest moment is 0.23 μB, on Ge.", "transition": "(0/-1)", "below_the_conduction_band_eV": {"HSE06": -0.34, "screened hybrid": 0.04}}, {"carriers": "two electrons", "structure_in_HSE06": "Of the host's atoms, these have drawn together: Ge–Ge from 3.94 to 2.61 Å, Ge–Se from 3.45 to 2.61 Å and Ge–Se from 3.45 to 2.74 Å. Of the host's atoms, these have drawn apart: Ge–Se from 2.57 to 3.12 Å, Ge–Se from 2.57 to 3.16 Å and Ge–Se from 2.57 to 3.47 Å. The sheet bends by 0.3 Å across the cell.", "transition": "(0/-2)", "below_the_conduction_band_eV": {"HSE06": -0.17, "screened hybrid": 0.22, "r²SCAN+rVV10": -0.33}}]}, "formation_energy_eV_per_formula_unit": {"HSE06": -0.36, "r²SCAN+rVV10": -0.17, "rev-vdW-DF2": -0.29}}, "formation_energy_when_neutral_eV": {"caution": "Some of these results are doubtful; see the notes after them.", "from fcc Ag and diamond-structure Ge": {"HSE06": 0.62, "r²SCAN+rVV10": 0.69, "rev-vdW-DF2": 0.68}, "on the two limits": "They are lower bounds, since a guest's own compounds with the host's elements may form first, which can raise them by several eV.", "Ge-rich, with Ag from fcc Ag": {"HSE06": 0.62, "r²SCAN+rVV10": 0.69, "rev-vdW-DF2": 0.68}, "Se-rich, with Ag from fcc Ag": {"HSE06": 0.26, "r²SCAN+rVV10": 0.52, "rev-vdW-DF2": 0.38}, "notes_on_the_results": {"caution": ["A carrier spreads over the cell, so this value depends on the cell's size. In r²SCAN+rVV10 it moves by +0.18 eV from Γ to the zone's boundary."]}}, "charge_with_the_Fermi_level_at_mid_gap": {"HSE06": "-1", "screened hybrid": "-1", "r²SCAN+rVV10": "-1", "rev-vdW-DF2": "-1"}, "charges_stable_within_the_gap": {"HSE06": [0, -1], "screened hybrid": [1, 0, -1]}, "charge_transition_levels": [{"transition": "(+1/0)", "caution": "Some of these results are doubtful; see the notes after them.", "from_the_vacuum_eV": {"HSE06": -5.16, "screened hybrid": -5.19, "r²SCAN+rVV10": -5.26, "rev-vdW-DF2": -5.37, "r²SCAN+rVV10 with spin–orbit coupling": -5.26}, "above_the_valence_band_eV": {"HSE06": -0.04, "screened hybrid": 0.32, "r²SCAN+rVV10": -0.27, "rev-vdW-DF2": -0.66, "r²SCAN+rVV10 with spin–orbit coupling": -0.29}, "below_the_conduction_band_eV": {"HSE06": 1.95, "screened hybrid": 2.33, "r²SCAN+rVV10": 1.88, "rev-vdW-DF2": 1.85, "r²SCAN+rVV10 with spin–orbit coupling": 1.86}, "notes_on_the_results": {"caution": ["A carrier spreads over the cell at one of the two charges, so this value depends on the cell's size. In r²SCAN+rVV10 it moves by +0.20 eV from Γ to the zone's boundary. At the charge +1 the carrier is lower when spread over the cell in r²SCAN+rVV10, where a higher state that holds it is counted."]}}, {"transition": "(0/-1)", "caution": "Some of these results are doubtful; see the notes after them.", "from_the_vacuum_eV": {"HSE06": -4.66, "screened hybrid": -4.75, "r²SCAN+rVV10": -4.57, "rev-vdW-DF2": -4.38, "r²SCAN+rVV10 with spin–orbit coupling": -4.56}, "above_the_valence_band_eV": {"HSE06": 0.45, "screened hybrid": 0.77, "r²SCAN+rVV10": 0.42, "rev-vdW-DF2": 0.33, "r²SCAN+rVV10 with spin–orbit coupling": 0.4}, "below_the_conduction_band_eV": {"HSE06": 1.46, "screened hybrid": 1.89, "r²SCAN+rVV10": 1.19, "rev-vdW-DF2": 0.86, "r²SCAN+rVV10 with spin–orbit coupling": 1.16}, "notes_on_the_results": {"caution": ["A carrier spreads over the cell, so this is a shallow, band-like level whose depth is mostly set by the cell's size, above all in the screened hybrid. In r²SCAN+rVV10 it moves by -0.20 eV from Γ to the zone's boundary."]}}], "agreement_of_the_methods": "HSE06, r²SCAN+rVV10 and rev-vdW-DF2 agree on the sign of the formation energy from the elements, and span 0.07 eV, or 10% of the largest. HSE06, screened hybrid, r²SCAN+rVV10 and rev-vdW-DF2 agree on its charge at mid-gap. From the vacuum, the 4 functionals' (+1/0) levels span 0.21 eV, or 11% of HSE06's gap. From the vacuum, the 4 functionals' (0/-1) levels span 0.37 eV, or 19% of HSE06's gap.", "states": [{"charge": 1, "method": "HSE06", "net_spin_μB": 0, "structure": "One Se lies 0.90 Å beyond the sheet's outer plane of atoms, bridging two atoms, with 2 Ge at 2.36 and 2.59 Å and 1 Ag at 2.92 Å. One Ag lies 0.81 Å inwards and 0.20 Å sideways from a site of Ge, with 4 Se at 2.61, 2.77, 2.80 and 2.92 Å and 1 Ge at 2.77 Å. A site of Se is empty, and around it Ge–Ge is 3.70 Å, against 3.80 Å in the perfect sheet. Those two sites are 2.53 Å apart. The sheet bends by 0.2 Å across the cell.", "Bader_charges_e": ["Se -0.60", "Ag +0.28"], "one_electron_levels_in_the_gap_eV": {"HSE06": ["1.25: empty, 58% on Ge, 31% on Se, 11% on Ag", "1.72: empty, 54% on Se, 46% on Ge"], "r²SCAN+rVV10 with spin–orbit coupling": ["0.86 (×2): empty", "1.29 (×2): empty"]}, "charge_correction_eV": 0.55, "nearest_atoms": ["Se -0.61 -0.63 -2.05", "Ag 0.27 0.12 0.63", "Ge 1.94 1.92 -0.64", "Ge -1.64 1.70 -1.56", "Ge -1.45 -2.38 -0.71", "Se 2.21 -1.52 1.22", "Se -1.66 -1.66 1.52", "Se -1.31 2.41 0.94", "Ge 2.30 -2.19 -1.18", "Se -3.74 0.44 -1.07", "Se 2.32 2.90 1.55", "Se 0.36 -3.95 -0.99", "Se 4.09 0.72 -1.03", "Ge 4.18 0.03 1.42"]}, {"charge": 0, "method": "HSE06", "net_spin_μB": 1, "structure": "One Ag lies 0.52 Å inwards and 0.41 Å sideways from a site of Ge, with 3 Se at 2.58 and 2.61 (×2) Å.", "largest_moments_μB": ["Se 0.07"], "Bader_charges_e": ["Ag +0.30"], "holes_spread_over_the_cell": 1, "one_electron_levels_in_the_gap_eV": {"HSE06": [], "r²SCAN+rVV10 with spin–orbit coupling": []}, "nearest_atoms": ["Ag 0.00 0.00 0.81", "Se 0.00 1.22 -1.47", "Se -2.07 -1.48 1.37", "Se 2.07 -1.48 1.38", "Ge 1.94 -1.86 -1.09", "Ge -1.94 -1.86 -1.09", "Se 1.87 3.23 1.22", "Se -1.88 3.23 1.22", "Ge 3.82 0.31 1.32", "Ge -3.82 0.31 1.32"]}, {"charge": -1, "method": "HSE06", "net_spin_μB": 0, "structure": "One Ag lies 0.57 Å inwards and 0.36 Å sideways from a site of Ge, with 3 Se at 2.58 and 2.63 (×2) Å. The sheet bends by 0.2 Å across the cell.", "Bader_charges_e": ["Ag +0.30"], "one_electron_levels_in_the_gap_eV": {"HSE06": [], "r²SCAN+rVV10 with spin–orbit coupling": []}, "charge_correction_eV": 0.59, "nearest_atoms": ["Ag 0.00 0.00 0.68", "Se 0.00 1.12 -1.65", "Se -2.06 -1.49 1.35", "Se 2.06 -1.49 1.35", "Ge -1.94 -1.93 -1.10", "Ge 1.94 -1.93 -1.10", "Se -1.87 3.17 0.99", "Se 1.87 3.17 0.99", "Ge 3.82 0.29 1.26", "Ge -3.82 0.29 1.26"]}], "run_times": ["r²SCAN+rVV10 single point in our DFT code (48 atoms): 20 s on 4 vCPUs (AMD EPYC).", "r²SCAN+rVV10 rough relaxations of the search, up to eight in turn, in our DFT code, 16 runs (48 atoms): 110 to 2,977 s each on 4 vCPUs (AMD EPYC 9755).", "relaxations with a learned potential, and not DFT (48 atoms): 8 s on one shared H100.", "r²SCAN+rVV10 single point in our DFT code, 5 runs (100 atoms): 39 to 223 s each on 16 vCPUs (AMD EPYC, AMD EPYC 9755, Intel Xeon 6975P-C).", "r²SCAN+rVV10 relaxation in our DFT code, 11 runs (100 atoms): 186 to 549 s each on 16 vCPUs (AMD EPYC 9755).", "HSE06 single point in our DFT code (100 atoms): 10 s on one H200.", "HSE06 relaxation in our DFT code, 6 runs (100 atoms): 14 to 26 s each on one H100.", "HSE06 search for a lower electronic state in our DFT code, 3 runs (100 atoms): 33 to 41 s each on one H100.", "r²SCAN+rVV10 search for a lower electronic state in our DFT code, 3 runs (100 atoms): 408 to 691 s each on 16 vCPUs (AMD EPYC 9755).", "screened hybrid single point in our DFT code (100 atoms): 30 s on one H200.", "screened hybrid single point with a search for a lower electronic state in our DFT code, 3 runs (100 atoms): 49 to 125 s each on one H100.", "rev-vdW-DF2 single point in our DFT code (100 atoms): 35 s on 16 vCPUs (AMD EPYC).", "rev-vdW-DF2 relaxation with a search for a lower electronic state in our DFT code, 3 runs (100 atoms): 176 to 368 s each on 16 vCPUs (AMD EPYC 9755).", "r²SCAN+rVV10 spin–orbit single point in our DFT code (100 atoms): 13 s on one H200.", "r²SCAN+rVV10 spin–orbit single point with a search for a lower electronic state in our DFT code, 3 runs (100 atoms): 19 to 34 s each on one H100."]}